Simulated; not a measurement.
{"formula": "C14H10Au2CuN6", "space_group": "P2_1/c", "property": "magnetic ground state among collinear orders", "method": {"name": "r²SCAN+rVV10", "program": "dft", "known_error": "On insulators without a U in our tests, it told rightly whether a magnet has a net moment or is an antiferromagnet in 124 of 135, missed measured ordered moments by 0.4 μB on average, and gave an order to 9 of 22 that really have none. Its competing phases and elements may have used any of our builds. Put on one zero, their energies agreed within 0.13 meV per atom in nine of ten, but about one magnetic run in fifty ended in another state."}, "notes": ["The moments are spins alone, and a site's is that within a sphere whose radius is about 0.4 of its atom's shortest bond.", "A label such as N1 counts that element's sites, in the structure's order.", "The values with spin–orbit coupling rest on a further run, with no atom moved and the spins started along c. All the others leave it out.", "This is the lowest state found from seven collinear starts.", "Without a U, the gap in r²SCAN+rVV10 of a compound with moments on an open d shell can be several times too narrow."], "caution": "Some of these results are doubtful; see the notes after them.", "structure": {"cell": {"a": 7.236, "b": 13.611, "c": 8.166, "beta": 91.22}, "sites": [["Cu", "2a", 0, 0, 0], ["Au", "4e", 0.4533, 0.2511, 0.2337], ["C", "4e", 0.1153, 0.0869, 0.6923], ["C", "4e", 0.1864, 0.0914, 0.5361], ["C", "4e", 0.195, 0.5767, 0.2178], ["C", "4e", 0.27, 0.5775, 0.0634], ["C", "4e", 0.2649, 0.0078, 0.4701], ["C", "4e", 0.2679, 0.1629, 0.1312], ["C", "4e", 0.3564, 0.6652, 0.6595], ["N", "4e", 0.1185, 0.0042, 0.7805], ["N", "4e", 0.1584, 0.1097, 0.0755], ["N", "4e", 0.2406, 0.6184, 0.5972], ["H", "4e", 0.0508, 0.1499, 0.7487], ["H", "4e", 0.1773, 0.1594, 0.4676], ["H", "4e", 0.1939, 0.6415, 0.2948], ["H", "4e", 0.3288, 0.6448, 0.0163], ["H", "4e", 0.3189, 0.0083, 0.3474]], "relaxed_in": "r²SCAN+rVV10", "starting_structure": "a measured one from the Crystallography Open Database"}, "values": {"magnetic_order": "ferromagnetic", "kind_of_order_is_decided_in_this_method": false, "net_moment_μB_per_formula_unit": 1.0, "magnetisation_T": 0.029, "site_moments_μB": {"Cu": 0.68, "N1": 0.06, "N2": 0.03}, "with_spin_orbit": {"sizes_of_spin_moments_μB": {"Cu": 0.68}, "net_spin_moment_μB_per_formula_unit": 1.0}, "without_it_on_the_same_k_points": {"sizes_of_spin_moments_μB": {"Cu": 0.68}, "net_spin_moment_μB_per_formula_unit": 1.0}}, "ground_state": {"method": "r²SCAN+rVV10", "program": "dft", "energy_above_hull_meV_per_atom": 299}, "notes_on_the_results": {"notes": ["Its volume ends 6% smaller than in the measured structure from which it began. The calculation leaves out thermal and zero-point expansion.", "The magnetic order is undecided, since the lowest states are too close to rank with confidence. One of them has opposed spins and no net moment, and the values are for another. The spins lie 7.2 Å or more apart and hardly couple, so they would be paramagnetic at all but the lowest temperatures."]}}